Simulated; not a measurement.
{"formula": "CsBaMoF6", "space_group": "Imma", "property": "relaxed structure and formation energy", "method": {"name": "r²SCAN+U (U = 2.7 eV on Mo)", "program": "dft", "known_error": "On oxides and halides with a U in our tests, it missed measured formation enthalpies by 0.03 eV per atom and volumes by 1% on average. Its competing phases and elements may have used any of our builds. Put on one zero, their energies agreed within 0.13 meV per atom in nine of ten, but about one magnetic run in fifty ended in another state."}, "notes": ["The hull is built from a list of measured and predicted phases of these elements, in the same method. Most of those were relaxed by a learned potential and then loosely by DFT, which in a few left the potential's cell as it was.", "The energies of the metals with a U, and of O₂, F₂ and Cl₂, each have a shift that is fitted to measured formation enthalpies.", "In our tests on fluorides of Cr and Co, the method favoured the metal's higher valence by about 0.2 eV per metal atom, which bears on the energy above the hull.", "A label such as F1 counts that element's sites, in the structure's order.", "The formation energy is relative to bcc Cs, bcc Ba, Mo's fitted energy and F₂'s fitted energy.", "Our list of phases has no other structure of this formula, so none was compared.", "The gap in r²SCAN+U may be too narrow, but a U on Mo or W can also open a gap in a crystal that is really a metal.", "r²SCAN+U can choose the wrong magnetic order, or give one to a crystal that really has none."], "caution": "Some of these results are doubtful; see the notes after them.", "values": {"formation_energy_eV_per_atom": -3.325, "energy_above_hull_meV_per_atom": 28, "band_gap_eV": 3.64, "gap_is_direct": true, "least_direct_gap_eV": 3.64, "density_g_per_cm3": 4.38, "volume_Å3_per_atom": 20.24, "magnetic_order": "ferromagnetic", "kind_of_order_is_decided_in_this_method": false, "net_moment_μB_per_formula_unit": 3.0, "dimensions_of_bonding": 3, "is_polar": false, "nearest_neighbours_Å": {"Mo–F": 2.05, "Ba–F": 2.53, "Cs–F": 3.05}, "neighbours": {"Cs": "9 F (1 at 3.05, 4 at 3.21 and 4 at 3.30 Å) [2 more F at 3.93 Å]", "Ba": "8 F (2 at 2.53, 4 at 2.68 and 2 at 2.89 Å)", "Mo": "6 F (4 at 2.05 and 2 at 2.11 Å) [MoF₆ octahedron, angles 83 to 97°]", "F1": "2 Mo at 2.11 Å (137° apart) and 2 Ba at 2.89 Å", "F2": "2 Ba at 2.53 Å (116° apart) and 1 Cs at 3.05 Å", "F3": "1 Mo at 2.05 Å, 1 Ba at 2.68 Å and 2 Cs at 3.21 and 3.30 Å"}, "shortest_distances_of_other_pairs_Å": {"Mo–Mo": 3.91, "Ba–Mo": 3.98}, "lowest_mixture_of_other_formulas": [{"formula": "CsMoF4", "space_group": "P2_1/c", "share_of_atoms": 0.667, "formation_energy_eV_per_atom": -2.93, "structure_is_from": "Alexandria"}, {"formula": "BaF2", "space_group": "Fm-3m", "share_of_atoms": 0.333, "formation_energy_eV_per_atom": -4.197, "structure_is_from": "the Materials Project"}], "energy_above_that_mixture_meV_per_atom": 28}, "structure": {"cell": {"a": 7.827, "b": 8.553, "c": 10.882}, "sites": [["Cs", "4e", 0, 0.25, 0.5958], ["Ba", "4a", 0, 0, 0], ["Mo", "4c", 0.25, 0.25, 0.25], ["F", "4e", 0, 0.25, 0.1787], ["F", "4e", 0, 0.25, 0.8762], ["F", "16j", 0.2132, 0.0815, 0.3808]], "relaxed_in": "r²SCAN+U (U = 2.7 eV on Mo)", "before_relaxation": {"source": "a calculated one from the Alexandria database", "space_group": "Imma", "cell": {"a": 8.035, "b": 8.66, "c": 11.112}, "sites": [["Cs", "4e", 0, 0.25, 0.5989], ["Ba", "4a", 0, 0, 0], ["Mo", "4c", 0.25, 0.25, 0.25], ["F", "4e", 0, 0.25, 0.1832], ["F", "4e", 0, 0.25, 0.8762], ["F", "16j", 0.2173, 0.0805, 0.3811]]}}, "notes_on_the_results": {"notes": ["DFT reaches this structure both by itself and after a learned potential has taken the relaxation's first steps. No distortion of lower symmetry was looked for, except any that an order of spins or orbitals brings, so the crystal may be unstable against one.", "Through its 8 F, Ba shares edges with 2 Ba and 4 Mo. Through its 6 F, Mo shares edges with 4 Ba, and corners with 2 Mo (Mo–F–Mo 137°). That count leaves out Cs.", "The magnetic order is undecided, since the lowest states are too close to rank with confidence.", "The gap depends on the order: in r²SCAN+U and on the same k-points, another state, with opposed spins and no net moment, has a gap that is 0.11 eV wider.", "Occupations of the d shells' natural orbitals, out of 1 for each spin, with U = 2.7 eV on Mo: Mo, majority 0.99, 0.98 × 2, 0.25, 0.21 and minority 0.22, 0.18, 0.11, 0.09, 0.08.", "The band gap is direct, at Γ. Both edges of the gap belong to the majority spin."]}, "run_times": {"relaxation_and_ground_state": ["The learned potential PET-MAD, first guess at the structure, which DFT may not use (18 atoms): 10 s on 4 vCPUs (Intel Xeon).", "r²SCAN+U single point, 9 runs: from 10 s (18 atoms, 16 k-points, light settings) to 43 s (36 atoms, 8 k-points, spin-polarised, light settings) on 4 vCPUs (Intel Xeon), summing to 4.3 min.", "r²SCAN+U single point, 6 runs (spin-polarised): from 14 s (18 atoms, 5×5×5 k-mesh) to 59 s (36 atoms, 64 k-points) on 16 vCPUs, summing to 2.9 min.", "r²SCAN+U relaxation, 2 runs (18 atoms, spin-polarised): 13 s (16 k-points, 4 steps) and 26 s (3×3×3 k-mesh, 6 steps) on 16 vCPUs (Intel Xeon).", "r²SCAN+U single point with band energies, 2 runs (18 atoms, 128 k-points, spin-polarised): 18 s (bands at 53 k-points) and 33 s (bands at 10 k-points) on 16 vCPUs.", "Together these used 89 vCPU-minutes."]}}